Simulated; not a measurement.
{"film": "amorphous In–W oxide (In:W = 5:1)", "defect": "a proton", "series": "Protons in whole cells of amorphous oxides, from film to film", "method": "Plane-wave PAW DFT in our DFT code, at the one k-point (¼, ¼, ¼) and at the film's own fixed lattice. r²SCAN found the structures, with the middle of a smooth cutoff at 330 eV in the searches and then at 540 eV. HSE06, DD-PBE0 and HISS are single points at those structures, at 510 eV. DD-PBE0 has 1/ε∞ = 0.258 of exact exchange, by the film's calculated ε∞, and HISS is a double range-separated hybrid. An even number of electrons was relaxed without spin, and then tested for a lower magnetic state in r²SCAN, but in the hybrids' single points only where W has about a fifth or more of r²SCAN's highest filled level. \"HSE06, relaxed\" has each structure converged again in HSE06. The search alone was at the k-point (½, ½, ½). A site is named by the metals about its O in the perfect film. The proton was relaxed from three starts on every O, and from more on the lower ones, with no anneal of the film. The hydride was relaxed in holes throughout the cell, and again about the lowest. No search was made for single electrons on one or two W ions, which r²SCAN may not hold. A minimum or a hop wasn't kept if its atoms that move over 0.5 Å are 20 or more, and form a chain across the cell, and so join their own images. A glass can relax for good when it's disturbed. So at low or limiting minima the defect was undone and the film relaxed, and any gain of over 0.05 eV was added back there, and at each minimum that is nearer to that film than to the first. That test can miss a gain, so a low site may still owe some of its depth to one. It can also find a gain that a form hadn't taken, which puts that form too high. At −1, H was also searched throughout the cell as a hydroxyl beside two electrons that metals trap, mostly by drawing two metals together as the O between them made way, or by making room for a lone pair on any Sn, Sb or Ge. That search was at (¼, ¼, ¼), and passed over any form whose undoing left the glass itself lower. Each such form has its own correction for images. It had no hops, so how fast it arises is unknown. The table's energies are r²SCAN single points at 540 eV on the search's structures. An O's lowest minimum may also be one that the search for hops came upon, and the low sites were searched hardest. The cell's lowest were relaxed again at 540 eV. A formation energy has the Fermi level at the same method's conduction edge, with the atoms at rest, counts O from ½O₂ and H from ½H₂, and has Kumagai and Oba's correction for a charge's images, as the mean over the cell's converged structures at that charge. The level is the Fermi level at which the lowest forms that were found at the two charges tie, wherever they lie in the cell. It's counted from that edge, so one in the gap is negative. Lengths, charges and harmonic wavenumbers are r²SCAN's. A metal counts as bonded to O and to H within 2.65 and 2.45 Å for In and 2.55 and 2.25 Å for W. A bond to O is broken or made if it passes that by 0.15 Å on both sides.", "film's_making": "The film is modelled by 6 cubic and periodic cells of 165 atoms, with no surface and no hydrogen of their own. They're fully oxidised (In at +3, W at +6), so no cation dopes them, and they have no carriers. A learned potential cooled each from a melt, at 30 K/ps from 1,900 to 700 K, at no pressure. Its cations began mixed at random, and cells so small can't show whether they would separate. r²SCAN relaxed the cells to zero pressure, though a cube keeps a shear stress, mostly of 1 to 2 GPa, and aged them: it put a vacancy (neutral, and +2) or a proton at each O, or a hydride beside each metal atom, relaxed, undid that and relaxed again, and kept forms that were over 0.04 eV lower with no O–O or metal–metal bond. A wider search can still find lower ones. A sputtered or ALD film isn't made so, and its structure may differ.", "known_errors": "The following tests are of the same methods in amorphous In–Ga–Zn oxides, and not in this film. In six cells of different compositions, r²SCAN's search for the proton went on with more starts at every O and about 70% more hops, which lowered the lowest site in one, by 0.06 eV. An anneal by a learned potential, of 32 ps at up to 900 K, then led to a deeper site in two, by 0.12 and 0.18 eV (9 and 15% of the long-range barrier), or in all six, by up to 0.5, if changes that span the cell count. None of those cells was of lowered density. Some of a site's depth in a hybrid may be a gain of the film's that r²SCAN lacks. The remaining tests were of defects at single sites in such films. Forms in five compositions were relaxed again in cells eight times as large, in r²SCAN at the lower cutoff and with no new search. Some bare vacancies then gave their electrons to the band, and fell by 0.4 to 1.5 eV (30% of r²SCAN's gap or more), so the small cell can hold forms that a film wouldn't. They were all three neutral ones whose filled level lay within 0.3 eV of the conduction edge, three of 13 from there to 0.7, and seven of nine at +1 within 0.6, but none of 13 deeper forms. With electrons kept at the defect, 39 levels moved by 0.05 eV (root mean square; 4% of that gap), and 81 formation energies by 0.06, but 20 others, in which more than five atoms move over 0.5 Å, by 0.18 (15%). At the same structures, 16 r²SCAN levels differed in VASP by 0.04 eV, and 40 formation energies by 0.07 (root mean squares; 3 and 5% of the gap). From each method's conduction edge, 29 levels lay on average 0.57 eV higher in r²SCAN than in the RPA with G₀W₀'s edge, and 0.40 higher in HSE06 (19 and 14% of G₀W₀'s gap). DD-PBE0's and HISS's differed from the RPA's by 2 and 5% of it (root mean squares), though their gaps are 17% wider. Those tests were made before the hydroxyl was searched at −1. With about twice the starts its energy stayed within 0.05 eV at 17 of 24 sites, fell at six, by up to 0.3 eV (about 25% of r²SCAN's gap), and rose at one, by 0.4. A site then also starts from the whole cell's other minima, which lowered about one in eight, by a median of 0.3 eV and up to 1.2. Others may be missed by as much. In cells eight times as large, 20 forms with two electrons trapped beside one H were relaxed again too. Five of the nine whose filled level lay over r²SCAN's conduction edge or within 0.3 eV of it gave them to the band, but none of 11 deeper ones. With their electrons kept, their levels moved by 0.05 eV (root mean square; 3% of r²SCAN's gap). With the hydroxyl, 13 r²SCAN levels differed in VASP by 0.02 eV (2% of the gap), and 11 lay on average 0.57 eV over the RPA's, HSE06's 0.36 over, DD-PBE0's 0.04 under and HISS's 0.06 over (19, 12, 1 and 2% of G₀W₀'s gap). The correction for images puts its whole charge at the H, which by a model of two point charges lowers its level by about 0.02 eV.", "lab_check": "Nothing that this method gives for defects in this film has been checked against measurements. Against six measured amorphous oxides with Sn or Mg, HSE06's gaps were on average 31% too narrow, and HISS's and DD-PBE0's 12 and 15% off (root mean squares). What follows is of the same method in oxides of In, Ga and Zn alone. We found no measured thermodynamic level or formation energy of this defect in an amorphous film, so those and their trends with composition are unchecked. r²SCAN and HSE06 make H a shallow donor in crystalline ZnO, In₂O₃ and β-Ga₂O₃, as H or muonium is observed to be, while DD-PBE0 and HISS put its (+1/−1) level 0.3 eV under β-Ga₂O₃'s conduction edge. In dense amorphous InGaZnO₄ each method makes the lowest H⁺ stabler than the lowest H⁻ up to the conduction edge, in all eight cells, and in HSE06 no neutral atom was stable at any of 58 sites, as measured carriers and muons imply. A hydroxyl beside two trapped electrons, which was searched after that check, is stabler than the cell's lowest H⁺ at the edge in one of them in DD-PBE0 and HISS, and in none in r²SCAN or HSE06. With no bar set, H⁻'s filled level there (at the 50 or so sites where it stood out from the valence band) was on average 27% shallower in HSE06 than a measured state that grows with H but may be OH's, and 3 to 6% deeper in HISS and DD-PBE0. Five of hydrogen's harmonic wavenumbers in crystalline ZnO and In₂O₃ were 5.3% from measured ones in r²SCAN (root mean square, with the stretches' anharmonicity taken out), which just misses our bar of 5%. HSE06's gap of amorphous InGaZnO₄ is 21% under measured ones, and DD-PBE0's and HISS's are 8 to 9% over.", "cell": {"name": "cell 2", "atoms": "In50 W10 O105", "side_Å": 13.28, "film's_density_g/cm³": 6.73, "defects_per_cm³": "4e+20"}, "table_in_r²SCAN": {"columns": "the O and its metals; and at its lowest minimum, H's distances to that O and to the next in Å, the furthest move of an atom of the film in Å, and the energy. Energies are in eV, over the table's lowest.", "rows": ["60 In3 0.976 2.18 0.4 0.60", "61 In3 0.971 2.37 0.3 0.16", "62 In2W 0.977 1.83 0.3 0.82", "63 In3 0.971 2.72 0.3 0.46", "64 In4 0.980 1.92 0.9 0.56", "65 In4 0.972 2.16 1.7 1.10", "66 In4 0.972 2.17 0.5 1.18", "67 In3 0.979 1.92 0.3 0.82", "68 W 0.991 1.74 1.4 1.20", "69 In4 0.971 1.94 1.7 1.51", "70 In2W 0.981 1.96 0.7 1.59", "71 InW 0.971 2.23 0.8 1.20", "72 In3 0.969 2.45 0.3 0.62", "73 In3 0.976 2.70 0.3 0.95", "74 In4 0.997 1.65 0.7 1.14", "75 In2W 1.021 1.48 0.3 1.12", "76 In3 0.985 1.84 0.3 0.80", "77 In4 0.988 1.78 1.2 1.03", "78 In3 0.969 2.08 0.2 1.21", "79 InW 0.970 2.10 0.2 0.85", "80 In3W 0.978 1.89 0.5 1.23", "81 In2W 0.979 2.04 0.4 0.99", "82 In3W 0.981 2.04 0.2 1.99", "83 InW 0.995 1.70 0.2 1.05", "84 In4 1.039 1.56 0.5 1.75", "85 In2W 0.981 1.93 0.6 1.02", "86 InW 0.974 1.98 0.4 0.80", "87 InW 0.997 1.74 0.9 0.82", "88 InW 0.991 1.80 0.8 1.73", "89 In2W 0.984 2.08 0.3 1.60", "90 In4 1.006 1.56 2.5 0.00", "91 In4 0.998 1.67 2.1 1.12", "92 InW 0.972 2.36 0.6 1.59", "93 In4 0.984 1.95 0.7 0.97", "95 In4 0.975 2.30 0.5 1.63", "96 In3 0.992 1.81 0.7 1.09", "97 In2W 0.973 2.38 0.4 1.26", "98 In2W 0.967 2.44 0.2 1.16", "99 In2W 0.973 2.18 0.4 1.55", "101 In3 0.971 2.40 0.3 0.99", "102 InW 0.967 2.21 0.2 0.84", "103 W2 0.979 1.85 0.7 1.75", "104 In3 0.976 1.86 0.4 0.72", "105 In4 0.979 2.08 0.3 1.73", "106 In2W 0.978 2.10 0.4 1.42", "107 In4 0.980 1.90 0.8 0.83", "108 In4 0.971 2.29 0.4 0.92", "109 In2W 0.974 1.99 0.4 0.82", "110 In3 0.973 2.29 0.6 1.11", "111 In3 0.974 2.33 0.2 0.43", "112 In4 1.014 1.58 1.1 1.02", "113 In4 0.997 1.64 0.6 1.30", "114 In3 0.968 2.55 0.9 1.16", "115 In4 1.036 1.50 0.9 1.49", "116 In4 1.040 1.45 0.5 1.18", "117 In2W 0.974 2.24 0.3 0.86", "118 In2W 0.975 1.97 0.3 1.46", "119 In2W 0.975 2.20 0.4 0.70", "120 InW 1.011 1.64 0.7 1.86", "121 In3W 0.979 1.86 0.6 1.43", "122 In2W 0.967 2.60 0.3 0.94", "123 In4 1.045 1.49 0.4 0.80", "124 In3 0.993 1.78 0.4 0.72", "125 In4 0.977 2.19 0.4 1.11", "126 InW 0.988 1.90 0.6 1.11", "127 In3 0.970 2.05 1.0 0.64", "128 In2W 0.999 1.74 0.4 0.75", "129 In2W 0.978 1.97 0.6 1.06", "130 In4 0.969 2.23 0.7 0.90", "131 In3 0.971 2.44 0.2 0.30", "132 In3 1.056 1.45 0.3 0.43", "133 In4 0.981 1.89 0.3 1.57", "134 In3 0.986 1.93 0.8 0.97", "135 In3 0.995 1.54 0.2 0.97", "136 In2W 1.008 1.56 0.8 0.79", "137 In3W 0.979 1.93 0.4 1.58", "138 In2W 0.973 2.19 0.3 1.07", "139 W 0.986 1.87 0.2 0.98", "140 In4 0.977 1.93 0.9 1.37", "141 In4 0.984 1.95 0.7 1.30", "142 InW 0.986 1.70 1.3 1.77", "143 In4 1.009 1.59 0.2 0.28", "144 In3W 1.005 1.57 0.5 1.04", "145 In2W 0.998 1.64 1.6 1.34", "146 In3 0.974 2.29 0.9 0.73", "147 InW2 1.020 1.66 0.4 1.99", "148 In3 0.969 2.05 1.1 0.85", "149 InW 0.992 1.75 0.8 1.18", "150 In3 0.975 2.28 0.2 0.86", "151 In3W 0.993 1.74 1.2 1.08", "152 In4 0.980 1.82 0.9 0.62", "153 In4 1.009 1.60 0.8 1.62", "154 In4 0.983 1.73 1.1 1.24", "155 In2W 0.970 2.35 0.2 0.55", "156 InW 0.985 1.91 0.4 1.70", "157 In3 0.974 2.10 0.6 0.95", "158 W2 0.972 2.44 0.2 1.24", "159 In2W 0.984 2.06 0.3 0.85", "160 In3 0.976 2.30 0.9 1.34", "161 InW 0.968 2.33 0.3 1.83", "162 In2W 0.969 2.56 1.0 1.47", "163 In3 0.965 2.17 0.4 1.07", "164 In4 0.973 2.07 1.1 0.96"], "mean_eV": 1.09, "standard_deviation_eV": 0.4, "mean_by_metals_eV": {"In3": "0.81 at 26 sites", "In2W": "1.09 at 23 sites", "In4": "1.11 at 29 sites", "InW": "1.31 at 14 sites", "In3W": "1.39 at 6 sites"}}, "O_on_which_no_minimum_was_kept": {"InW": 1, "In2W": 1}, "cell's_gap_eV": {"r²SCAN": 1.9, "HSE06": 2.92, "DD-PBE0": 3.71, "HISS": 3.85, "HSE06, relaxed": 2.99}, "lowest_at_charge_+1": [{"site": "O 90 (In4)", "its_metals_in_the_perfect_film_(and_how_many_O_each_has)": "In at 2.14 Å (6 O), In at 2.16 Å (5 O), In at 2.19 Å (6 O), In at 2.27 Å (6 O)", "hydrogen_is": "a hydroxyl", "hydrogen": [{"nearest_O_Å": 1.005, "next_O_Å": 1.56, "between_those_O_Å": 2.54, "nearest_O's_metals": "In at 2.16 Å (5 O), In at 2.20 Å (6 O), In at 2.25 Å (6 O)", "Bader_charge_e": 0.65}], "H's_wavenumbers_cm⁻¹": [2916, 1044, 1035], "film's_change": {"furthest_move": "In by 2.46 Å", "move_over_0.5_Å": "2 In and 3 O", "bonds_broken": "4 In–O", "bonds_made": "3 In–O"}, "atoms_within_3.5_Å_xyz": "H 0.00 0.00 0.00; O -0.66 0.75 0.02; O 0.89 -1.23 -0.38; In -1.41 1.22 1.99; In -2.37 0.36 -1.31; In 0.07 2.64 -0.95; O 0.06 -0.06 2.86; O -1.05 -0.72 -2.76; In 0.05 -2.38 -2.03; W 2.67 -1.68 -0.26; O 3.18 -0.29 0.75; O 1.19 1.67 -2.58; O 0.22 3.18 1.05; O -1.57 2.05 -2.24; O 2.30 2.50 -0.54; O -3.24 -1.22 -0.27", "formation_energy_eV": {"r²SCAN": -1.21, "HSE06": -1.08, "DD-PBE0": -0.72, "HISS": -0.71, "HSE06, relaxed": -1.04}}, {"site": "O 90 (In4)", "its_metals_in_the_perfect_film_(and_how_many_O_each_has)": "In at 2.14 Å (6 O), In at 2.16 Å (5 O), In at 2.19 Å (6 O), In at 2.27 Å (6 O)", "hydrogen_is": "a hydroxyl", "hydrogen": [{"nearest_O_Å": 0.996, "next_O_Å": 1.67, "between_those_O_Å": 2.64, "nearest_O's_metals": "In at 2.18 Å (6 O), In at 2.20 Å (5 O), In at 2.25 Å (6 O)", "Bader_charge_e": 0.65}], "H's_wavenumbers_cm⁻¹": [3096, 1004, 979], "film's_change": {"furthest_move": "In by 2.25 Å", "move_over_0.5_Å": "3 In and 5 O", "bonds_broken": "5 In–O", "bonds_made": "6 In–O"}, "atoms_within_3.5_Å_xyz": "H 0.00 0.00 0.00; O -0.62 0.78 -0.05; O 0.83 -1.42 -0.24; In -1.28 1.42 1.95; In -2.34 0.42 -1.35; O 0.11 0.07 2.77; In 0.01 2.73 -0.99; O -1.02 -0.67 -2.78; O 2.93 -0.30 0.91; In 0.04 -2.35 -2.03; W 2.67 -1.70 -0.15; O 0.07 3.19 1.05; O -3.20 -1.15 -0.28; O 1.16 1.80 -2.65; O 2.18 2.58 -0.54; O -2.64 -0.21 2.27; O -1.59 2.12 -2.29", "formation_energy_eV": {"r²SCAN": -1.1, "HSE06": -0.91, "DD-PBE0": -0.55, "HISS": -0.55, "HSE06, relaxed": -1.04}, "notes": ["Converging it again in HSE06 moved an atom by 0.6 Å, to the same structure as another site, so the two count once in relaxed HSE06."]}], "lowest_H⁻_at_charge_−1,_from_179_starts": [{"hydrogen_is": "H on metal", "hydrogen": [{"nearest_O_Å": 2.412, "its_metals": "In at 1.74 Å (5 O)", "Bader_charge_e": -0.39}], "H's_wavenumbers_cm⁻¹": [1764, 706, 599], "film's_change": {"furthest_move": "O by 0.42 Å", "bonds_broken": "1 In–O"}, "atoms_within_3.5_Å_xyz": "H 0.00 0.00 0.00; In -1.22 1.06 0.64; O 2.33 0.46 -0.41; W 1.36 0.97 -1.82; O 0.42 -2.53 0.29; O 0.59 -0.49 -2.50; O 0.14 2.25 -1.50; In 2.25 -1.54 0.48; O 0.41 1.89 1.99; O -2.82 0.23 -0.48; O -1.99 -0.82 1.94; O 2.08 -0.33 2.27; In -3.00 -1.69 0.16", "formation_energy_eV": {"r²SCAN": 0.58, "HSE06": 0.39, "DD-PBE0": 0.03, "HISS": 0.0, "HSE06, relaxed": 0.35}}, {"hydrogen_is": "H on metal", "hydrogen": [{"nearest_O_Å": 2.638, "its_metals": "In at 1.77 Å (5 O)", "Bader_charge_e": -0.4}], "H's_wavenumbers_cm⁻¹": [1602, 672, 605], "film's_change": {"furthest_move": "In by 0.52 Å", "move_over_0.5_Å": "1 In"}, "atoms_within_3.5_Å_xyz": "H 0.00 0.00 0.00; In -0.78 1.50 0.55; O 0.28 -2.36 -1.15; O -1.85 1.32 -1.41; O -1.06 0.31 2.47; O 2.24 0.62 1.42; In -1.66 -2.18 -0.39; In 0.44 -1.08 2.55; O 0.92 2.77 -0.34; O -1.02 -2.33 1.66; O -2.99 -0.73 -0.01; O 2.35 0.24 -2.15; In 2.67 1.67 -0.52; O 2.04 -2.08 1.74", "formation_energy_eV": {"r²SCAN": 0.8, "HSE06": 0.6, "DD-PBE0": 0.23, "HISS": 0.15, "HSE06, relaxed": 0.54}}], "level_(+1/−1)_with_H⁻_alone_at_−1,_from_the_conduction_edge_eV": {"r²SCAN": 0.9, "HSE06": 0.73, "DD-PBE0": 0.37, "HISS": 0.36, "HSE06, relaxed": 0.69}, "methods_agree_on_its_sign": true, "lowest_hydroxyls_beside_two_trapped_electrons_at_charge_−1,_from_285_starts": [{"hydrogen_is": "a hydroxyl", "hydrogen": [{"nearest_O_Å": 0.971, "next_O_Å": 2.16, "between_those_O_Å": 3.11, "nearest_O's_metals": "In at 2.26 Å (5 O), In at 2.28 Å (6 O), In at 2.52 Å (6 O)", "Bader_charge_e": 0.58}], "trapped_electrons": {"of_the_highest_filled_level": "In with 3 O has 18% (and gains 0.56 e), In with 4 O has 17% (and gains 0.57 e)", "closest_of_those_metals": "In–In at 2.80 Å, against 3.55 in the perfect film"}, "H's_wavenumbers_cm⁻¹": [3635, 919, 646], "film's_change": {"furthest_move": "O by 2.11 Å", "move_over_0.5_Å": "3 O and 1 In", "bonds_broken": "3 In–O", "bonds_made": "2 In–O"}, "atoms_within_3.5_Å_xyz": "H 0.00 0.00 0.00; O -0.66 -0.07 0.70; O 1.73 0.49 -1.19; In -1.46 1.98 1.30; In -2.32 -1.60 0.47; O 1.65 0.97 2.25; In 2.14 2.03 0.30; In -0.06 -2.34 -1.83; O -2.38 1.69 -0.61; O 0.31 3.02 0.45; O -0.45 -0.67 -2.99; In -0.06 -0.61 3.09; In 1.22 -2.98 0.58; O 1.64 -1.65 2.49; O 2.94 -1.75 -0.08", "formation_energy_eV": {"r²SCAN": -0.17, "HSE06": -0.36, "DD-PBE0": -0.71, "HISS": -0.62, "HSE06, relaxed": -0.4}, "notes": ["The film doesn't go back once this form is undone, but in r²SCAN stays 1.15 eV over where it began, which could hide a gain of its own."]}, {"hydrogen_is": "a hydroxyl", "hydrogen": [{"nearest_O_Å": 0.975, "next_O_Å": 2.02, "between_those_O_Å": 2.63, "nearest_O's_metals": "In at 2.14 Å (5 O), In at 2.17 Å (5 O), In at 2.52 Å (6 O)", "Bader_charge_e": 0.62}], "trapped_electrons": {"of_the_highest_filled_level": "In with 3 O has 27% (and gains 0.82 e), In with 5 O has 11% (and gains 0.26 e)", "closest_of_those_metals": "In–In at 2.85 Å, against 3.92 in the perfect film"}, "H's_wavenumbers_cm⁻¹": [3573, 895, 647], "film's_change": {"furthest_move": "O by 2.06 Å", "move_over_0.5_Å": "9 O, 2 In and 1 W", "bonds_broken": "6 In–O", "bonds_made": "1 In–O"}, "atoms_within_3.5_Å_xyz": "H 0.00 0.00 0.00; O -0.58 0.28 0.74; O -0.10 -1.92 -0.63; O 1.93 0.58 -1.61; In -2.03 -1.70 0.19; In 0.18 -0.41 2.65; In -1.37 2.27 0.87; O 2.03 0.74 1.82; In 2.36 2.06 -0.06; O 0.55 3.10 0.18; O 1.41 -2.00 2.04; O -2.35 1.93 -1.00; O -1.82 -1.32 2.41; O -0.37 -0.51 -3.24; In 1.24 -3.20 0.27; O 2.94 -1.79 -0.42", "formation_energy_eV": {"r²SCAN": -0.05, "HSE06": -0.36, "DD-PBE0": -0.7, "HISS": -0.59, "HSE06, relaxed": -0.41}, "notes": ["The film doesn't go back once this form is undone, but in r²SCAN stays 0.74 eV over where it began, which could hide a gain of its own."]}, {"hydrogen_is": "a hydroxyl", "hydrogen": [{"nearest_O_Å": 0.973, "next_O_Å": 2.08, "between_those_O_Å": 3.03, "nearest_O's_metals": "In at 2.21 Å (5 O), In at 2.23 Å (6 O), In at 2.55 Å (6 O)", "Bader_charge_e": 0.59}], "trapped_electrons": {"of_the_highest_filled_level": "In with 4 O has 30% (and gains 0.87 e), In with 5 O has 8% (and gains 0.17 e)", "closest_of_those_metals": "In–In at 3.13 Å, against 3.57 in the perfect film"}, "H's_wavenumbers_cm⁻¹": [3592, 955, 671], "film's_change": {"furthest_move": "O by 2.25 Å", "move_over_0.5_Å": "3 O", "bonds_broken": "3 In–O", "bonds_made": "2 In–O"}, "atoms_within_3.5_Å_xyz": "H 0.00 0.00 0.00; O -0.66 -0.01 0.72; O 1.56 0.50 -1.29; In -2.05 -1.69 0.40; In -1.57 1.94 1.28; In 2.00 1.95 0.34; O 1.54 1.01 2.34; O 0.19 2.98 0.45; O -2.52 1.63 -0.63; O -0.74 -0.64 -2.98; O 2.62 -1.81 -0.09; In -0.19 -0.61 3.15; In 0.67 -3.23 0.36; W 3.16 -0.52 -1.30", "formation_energy_eV": {"r²SCAN": 0.07, "HSE06": -0.07, "DD-PBE0": -0.42, "HISS": -0.27, "HSE06, relaxed": -0.19}, "notes": ["The film doesn't go back once this form is undone, but in r²SCAN stays 1.15 eV over where it began, which could hide a gain of its own."]}], "that_level_with_the_lower_of_H⁻_and_a_hydroxyl_beside_two_trapped_electrons_eV": {"r²SCAN": 0.52, "HSE06": 0.36, "DD-PBE0": 0.0, "HISS": 0.04, "HSE06, relaxed": 0.31}, "methods_agree_on_that_one's_sign": true, "notes": ["The defect was undone at 69 minima of charge +1, and the film gained under 0.05 eV at each."], "run_times": ["rough r²SCAN relaxations of a search, in our DFT code, 162 runs (165 to 166 atoms): 117 to 3,479 s each on 4 vCPUs (AMD EPYC, Intel Xeon).", "r²SCAN single points at the search's sites, with the search for lower states, in our DFT code, 5 runs (166 atoms): 44 to 164 s each on one H100.", "r²SCAN relaxation and single point, in our DFT code, 12 runs (165 to 166 atoms): 300 to 1,985 s each on 8 vCPUs (AMD EPYC, Intel Xeon).", "single points in HSE06, DD-PBE0, HISS, with the search for lower states, in our DFT code, 20 runs (165 to 166 atoms): 47 to 86 s each on one H100.", "HSE06 relaxation and single point, in our DFT code, 9 runs (165 to 166 atoms): 25 to 57 s each on one H100.", "single points in r²SCAN, HSE06, DD-PBE0, HISS, with the search for lower states, in our DFT code (165 atoms): 144 s on one H100.", "single points in HSE06, with the search for lower states, in our DFT code (165 atoms): 43 s on one H100.", "the whole cell's rough r²SCAN force constants, by finite differences, in our DFT code, 14 runs (166 atoms): 139 to 218 s each on one H100.", "r²SCAN saddle search and single point, in our DFT code, 11 runs (166 atoms): 344 to 859 s each on 8 vCPUs (AMD EPYC, Intel Xeon).", "HSE06 saddle search and single point, in our DFT code, 11 runs (166 atoms): 39 to 67 s each on one H100.", "the molecule H₂ in each method, in our DFT code (2 atoms): 44 s on one H200.", "r²SCAN force constants by finite differences, in our DFT code, 8 runs (166 atoms): 411 to 734 s each on 8 vCPUs (AMD EPYC, Intel Xeon)."]}